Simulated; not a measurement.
{"film": "amorphous In–Ga–Zn oxide (In:Ga:Zn = 1:1:2)", "defect": "an added O₂ molecule", "series": "O₂ molecules in amorphous In–Ga–Zn oxide (In:Ga:Zn = 1:1:2), from site to site", "method": "Plane-wave PAW DFT in our DFT code, at the one k-point (¼, ¼, ¼) and at the film's own fixed lattice. r²SCAN found the structures, with the middle of a smooth cutoff at 330 eV in the searches and then at 540 eV. HSE06, DD-PBE0 and HISS are single points at those structures, at 510 eV. DD-PBE0 has 1/ε∞ = 0.28 of exact exchange, by the film's calculated ε∞, and HISS is a double range-separated hybrid. An even number of electrons was relaxed without spin, and then tested for a lower magnetic state in r²SCAN, but not in the hybrids. \"HSE06, relaxed\" is no single point, but has each structure converged again in HSE06. At each charge DFT relaxed starting structures about the site. Where a first round of those gave a form of the wanted sort, with an even number of electrons, a learned potential proposed more. The lowest form of that sort was taken, which needn't be the lowest in the cell. Where hops were searched, it then settled, step by step, into any lower minimum that it reaches with its charge kept, either over less than 0.2 eV or, if that minimum is no hop away, by a way no higher than its lowest hop. The film wasn't annealed about it. The two added O stay bonded: as a molecule at 0, a superoxide at −1 and a peroxide at −2. Unlike other even forms, the molecule was relaxed with spin, as a triplet, and has to keep at least 1.4 of its spin of 2 on its own atoms. Two separate added O may lie lower, and so may the charge −4, as two oxide ions. The first starts lay within about 3.5 Å of the chosen O, and were followed wherever they relaxed to. No dispersion correction was added, which would lower a molecule's energy in the film. Its turning and rattling are treated as harmonic vibrations, which is crude in a wide void. A formation energy has the Fermi level at the same method's conduction edge, counts O from ½O₂ at rest, and has Kumagai and Oba's correction for a charge's images. A level (q/q′) is the Fermi level at which those charges' lowest forms tie. Unless they say otherwise, levels are counted from the same method's conduction edge in the perfect cell, with its atoms at rest, so a positive one is in the band. The valence edge is that cell's highest filled level, and a level under it means that the holes would rather be in the band. Two charges' forms may lie at different places, and what is calculated from both then includes the energy of that move. The edges are from a 2×2×2 mesh through Γ. Electrons that spread over more than a quarter of the atoms are the band's, and give no value. Atoms' charges and spins, lengths and harmonic wavenumbers are r²SCAN's, the last with all but the defect's own atoms held. A free energy adds the ideal gases, those atoms' modes and an O₂'s spin states, less the chosen O's three modes for each O of the film that those atoms include or replace, and no other change in the film's vibrations or edges. To see whether the glass itself had relaxed, each of r²SCAN's forms was undone and relaxed, which can miss a gain. A form one hop away wasn't, and may include one. It's the end of a hop that was recorded, and others may end lower. In, Ga and Zn count as bonded to O, F or N within 2.65, 2.35 and 2.5 Å, and to Cl within 0.35 more. Two anions are bonded within 2.1 Å, or 2.3 with Cl. A metal's count of O leaves out an added O₂. Its bond to O is broken or made if it passes that length by 0.15 Å on both sides. Coordinates are in Å from the middle of the defect's anions, or from the O that has most of a lone hole, as are a form's distances to the chosen site and to other forms. The film's change leaves out any atom that is added or taken out, with its bonds.", "film's_making": "The film is modelled by 8 cubic, periodic and stoichiometric cells of 162 atoms, with no surface and no hydrogen of their own. A learned potential cooled each from a melt, at 30 K/ps from 1,900 to 700 K, at no pressure. Most compositions were cooled more slowly, but those like this one then tend to crystallise. r²SCAN relaxed the cells to zero pressure, though a cube keeps a shear stress of about 1 GPa, and aged them: it put a vacancy (neutral, and +2) or a proton at each O, or a hydride beside each metal atom, relaxed, undid that and relaxed again, and kept any form that was over 0.04 eV lower with no O–O or metal–metal bond. A wider search can still find lower ones. A sputtered or ALD film isn't made so, and its structure may differ.", "known_errors": "At 30 sites of ten such defects in three compositions, r²SCAN's search was repeated with up to twice the starts and other random shakes. Of their 55 forms, 51 kept their energy within 0.05 eV. The other four differed by 0.3 to 0.5 eV (20 to 35% of r²SCAN's mean gap), two each way, so a search can miss a lower form. In cells four times as large, relaxed again in r²SCAN at the lower cutoff and with no new search, 55 formation energies moved by 0.13 eV, and 39 levels by 0.12 (root mean squares; both about 9% of that gap). Those of charged added O, of two holes and of two trapped electrons moved by up to 0.5. At the same structures, 16 r²SCAN levels differed in VASP by 0.04 eV, and 47 formation energies by 0.08 (root mean squares; 3 and 6% of that gap). From each method's conduction edge, 27 two-electron levels of added O, and of N, F or Cl in an O's place, lay on average 0.60 eV higher in r²SCAN than in the RPA with G₀W₀'s edge, and 0.42 higher in HSE06 (20 and 14% of G₀W₀'s gap). DD-PBE0's and HISS's differed from the RPA's by 2 and 4% of it (root mean squares).", "lab_check": "No energy or level of this defect in an amorphous film was compared with a measurement, so those and their trends with composition are unchecked. We found no sound measured energy of a peroxide of In, Ga or Zn. In crystals, the enthalpies of making Li₂O₂, SrO₂ and BaO₂ from their metals' oxides and O₂ were compared with measured ones, at 298 K and with r²SCAN's harmonic modes. HSE06's were too high by 0.29 eV for each added O (a root mean square; 49% of their size), which misses our bar of 0.2 eV, DD-PBE0's by 49%, HISS's by 41% and r²SCAN's by 27%. HSE06's changes between metals were off by 17% of the measured changes, within our bar of 50%. HSE06's gap of amorphous InGaZnO₄ is 21% under measured ones, and DD-PBE0's and HISS's are 8 to 9% over.", "cell": {"atoms": "In18 Ga18 Zn36 O90", "side_Å": 12.8, "film's_density_g/cm³": 5.67}, "site": "cell 6, site 84, an O that was chosen beside its cell's widest void", "cell's_gap_eV": {"r²SCAN": 1.37, "HSE06": 2.51, "DD-PBE0": 3.5, "HISS": 3.43, "HSE06, relaxed": 2.55}, "calculated_static_permittivity_in_the_correction": 11.5, "charges": [{"charge": "0", "starting_structures": "28", "it_is": "a triplet O₂ molecule", "bonds": ["O–O at 1.216 Å"], "its_anions": [{"atom": "O", "its_metals_(and_how_many_O_each_has)": "none", "Bader_charge_e": -0.05, "spin": 0.91}, {"atom": "O", "its_metals_(and_how_many_O_each_has)": "none", "Bader_charge_e": -0.09, "spin": 0.88}], "from_the_chosen_site_Å": 2.72, "film's_change": {"furthest_move": "Zn by 0.50 Å", "bonds_broken": "1 Zn–O", "bonds_made": "1 Zn–O"}, "its_own_atoms'_wavenumbers_cm⁻¹": [1494, 194, 152, 121, 103, 97], "formation_energy_eV": {"r²SCAN": 0.09, "HSE06": 0.52, "DD-PBE0": 0.51, "HISS": 0.45, "HSE06, relaxed": 0.5}, "to_add_for_a_free_energy_eV": {"against": "0.2 bar of O₂", "100 °C": 0.6, "250 °C": 0.83}}, {"charge": "−1", "starting_structures": "14, of which 2 shared their charge with a band, or had another spin on the molecule", "it_is": "a superoxide ion", "bonds": ["O–O at 1.331 Å"], "its_anions": [{"atom": "O", "its_metals_(and_how_many_O_each_has)": "Zn at 2.18 Å (4 O)", "Bader_charge_e": -0.36, "spin": 0.49}, {"atom": "O", "its_metals_(and_how_many_O_each_has)": "Zn at 2.15 Å (3 O), In at 2.29 Å (5 O)", "Bader_charge_e": -0.44, "spin": 0.43}], "from_the_chosen_site_Å": 2.89, "film's_change": {"furthest_move": "O by 0.61 Å", "move_over_0.5_Å": "1 O", "bonds_broken": "2 Zn–O", "bonds_made": "1 Zn–O"}, "its_own_atoms'_wavenumbers_cm⁻¹": [1164, 405, 258, 221, 170, 153], "highest_filled_Kohn–Sham_level,_where_it's_over_the_valence_edge_and_lies_at_the_defect,_from_the_conduction_edge_eV": {"r²SCAN": -0.92, "HSE06": -2.18, "DD-PBE0": -3.19, "HSE06, relaxed": -2.06}, "formation_energy_eV": {"r²SCAN": -0.58, "HSE06": -0.46, "DD-PBE0": -0.91, "HISS": -1.04, "HSE06, relaxed": -0.5}, "of_which_the_images'_correction_in_r²SCAN_eV": 0.11, "to_add_for_a_free_energy_eV": {"against": "0.2 bar of O₂", "100 °C": 0.69}}, {"charge": "−2", "starting_structures": "40", "it_is": "a peroxide ion", "bonds": ["O–O at 1.486 Å"], "its_anions": [{"atom": "O", "its_metals_(and_how_many_O_each_has)": "Zn at 2.13 Å (3 O), In at 2.31 Å (5 O)", "Bader_charge_e": -0.69}, {"atom": "O", "its_metals_(and_how_many_O_each_has)": "Ga at 1.97 Å (3 O), Zn at 2.07 Å (3 O)", "Bader_charge_e": -0.74}], "from_the_chosen_site_Å": 2.87, "film's_change": {"furthest_move": "Ga by 0.90 Å", "move_over_0.5_Å": "1 Ga, 2 Zn and 1 O", "bonds_broken": "1 Ga–O and 2 Zn–O", "bonds_made": "1 Zn–O"}, "its_own_atoms'_wavenumbers_cm⁻¹": [861, 498, 340, 285, 230, 189], "highest_filled_Kohn–Sham_level,_where_it's_over_the_valence_edge_and_lies_at_the_defect,_from_the_conduction_edge_eV": {"r²SCAN": -0.88, "HSE06": -2.04, "DD-PBE0": -3.04, "HSE06, relaxed": -1.97}, "formation_energy_eV": {"r²SCAN": -0.62, "HSE06": -0.64, "DD-PBE0": -1.48, "HISS": -1.58, "HSE06, relaxed": -0.72}, "of_which_the_images'_correction_in_r²SCAN_eV": 0.44, "to_add_for_a_free_energy_eV": {"against": "0.2 bar of O₂", "100 °C": 0.74}}], "between_the_charges'_forms_in_r²SCAN_Å": {"0 and −1": 0.8, "0 and −2": 0.2, "−1 and −2": 0.7}, "levels_from_the_conduction_edge_eV": {"(0/−2)": {"r²SCAN": -0.36, "HSE06": -0.58, "DD-PBE0": -1.0, "HISS": -1.01, "HSE06, relaxed": -0.61}, "(0/−1)": {"r²SCAN": -0.68, "HSE06": -0.98, "DD-PBE0": -1.42, "HISS": -1.49, "HSE06, relaxed": -1.0}, "(−1/−2)": {"r²SCAN": -0.04, "HSE06": -0.18, "DD-PBE0": -0.57, "HISS": -0.54, "HSE06, relaxed": -0.22}}, "correlation_energy_U,_the_second_electron's_level_less_the_first's_eV": {"r²SCAN": 0.64, "HSE06": 0.81, "DD-PBE0": 0.85, "HISS": 0.95, "HSE06, relaxed": 0.79}, "stablest_of_these_charges_at_the_conduction_edge,_before_any_hop": {"r²SCAN": "−2", "HSE06": "−2", "DD-PBE0": "−2", "HISS": "−2", "HSE06, relaxed": "−2"}, "those_methods_agree_on_it": true, "note_on_the_runs": "A run of rough relaxations has up to four, with the time of all and the steps of the longest.", "run_times": ["rough r²SCAN relaxations of a search, in our DFT code, 8 runs (162 to 164 atoms): 96 to 917 s each on 8 vCPUs (AMD EPYC, Intel Xeon).", "rough r²SCAN relaxations of a search, in our DFT code, 28 runs (162 to 164 atoms): 82 to 2,975 s each on 4 vCPUs (AMD EPYC, Intel Xeon).", "relaxations with a learned potential, and not DFT, 2 runs (164 atoms): 6 to 7 s each on one shared H100.", "r²SCAN relaxation and single point, in our DFT code (164 atoms): 835 s on 16 vCPUs (Intel Xeon).", "single points in HSE06, DD-PBE0, HISS, with the search for lower states, in our DFT code, 3 runs (164 atoms): 41 to 263 s each on one H100.", "HSE06 relaxation and single point, in our DFT code, 3 runs (164 atoms): 27 to 80 s each on one H100.", "r²SCAN force constants by finite differences, in our DFT code, 4 runs (162 to 164 atoms): 327 to 1,500 s each on 8 vCPUs (AMD EPYC, Intel Xeon).", "r²SCAN relaxation and single point, in our DFT code, 4 runs (162 to 164 atoms): 145 to 586 s each on 8 vCPUs (AMD EPYC, Intel Xeon).", "the molecule O₂ in each method, in our DFT code (2 atoms): 54 s on one H200.", "r²SCAN relaxation and single point, in our DFT code (162 atoms): 12 s on one H200.", "single points in HSE06, DD-PBE0, HISS, with the search for lower states, in our DFT code (162 atoms): 47 s on one H200.", "HSE06 relaxation and single point, in our DFT code (162 atoms): 20 s on one H200.", "single points in r²SCAN, HSE06, DD-PBE0, HISS, with the search for lower states, in our DFT code (162 atoms): 113 s on one H200.", "single points in HSE06, with the search for lower states, in our DFT code (162 atoms): 34 s on one H200."]}